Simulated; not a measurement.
{"formula": "AgFeGe2O6", "space_group": "C2/c", "property": "magnetic ground state among collinear orders", "method": {"name": "r²SCAN+U (U = 2.5 eV on Fe)", "program": "dft", "known_error": "On oxides and halides with a U in our tests, it told rightly whether a magnet has a net moment or is an antiferromagnet in 158 of 184, missed measured ordered moments by 0.3 μB on average, and gave an order to 10 of 11 that really have none. Its competing phases and elements may have used one too. Put on one zero, their energies agreed within 0.13 meV per atom in nine of ten, but about one magnetic run in fifty ended in another state."}, "notes": ["The moments are spins alone, and a site's is that within a sphere whose radius is about 0.4 of its atom's shortest bond.", "A label such as O3 counts that element's sites, in the structure's order.", "In our tests on oxides, the gap in r²SCAN with a U missed measured ones by 0.5 eV on average, and was about as often too wide as too narrow."], "caution": "Some of these results are doubtful; see the notes after them.", "values": {"magnetic_order": "antiferromagnetic", "kind_of_order_is_decided_in_this_method": true, "net_moment_μB_per_formula_unit": 0.0, "site_moments_μB": {"Fe": [3.98, -3.98], "O3": [0.11, -0.11]}, "list_of_orders": [{"order": "the ground state's order (spins opposed in all of the Fe–Fe pairs at 3.30 Å and none at 5.68 Å)", "energy_meV_per_magnetic_atom": -25}, {"order": "spins opposed in all of the Fe–Fe pairs at 3.30 Å and half at 5.68 Å", "energy_meV_per_magnetic_atom": -23}, {"order": "spins opposed in all of the Fe–Fe pairs at 3.30 Å and all at 5.68 Å", "energy_meV_per_magnetic_atom": -23}, {"order": "spins opposed in half of the Fe–Fe pairs at 3.30 Å and half at 5.68 Å", "energy_meV_per_magnetic_atom": -17.6}, {"order": "parallel spins", "energy_meV_per_magnetic_atom": 0}]}, "structure": {"cell": {"a": 10.088, "b": 9.043, "c": 5.552, "beta": 107.34}, "sites": [["Ag", "4e", 0, 0.2027, 0.25], ["Fe", "4e", 0, 0.5998, 0.25], ["Ge", "8f", 0.214, 0.0931, 0.7789], ["O", "8f", 0.1047, 0.426, 0.1277], ["O", "8f", 0.1412, -0.0003, 0.9874], ["O", "8f", 0.1482, 0.2703, 0.7232]], "relaxed_in": "r²SCAN+U (U = 2.5 eV on Fe)", "starting_structure": "a calculated one from the Open Quantum Materials Database"}, "ground_state": {"method": "r²SCAN+U", "program": "dft", "energy_above_hull_meV_per_atom": 28}, "notes_on_the_results": {"notes": ["By their coarse meshes of k-points, the list's energies can be several meV off.", "Spins are opposed in all of the Fe–Fe pairs at 3.31 Å. The spins form alternating (1 0 −1) layers, 2.7 Å apart.", "This is the lowest state found from 11 collinear starts. The list's distances and energies, per Fe, are from rougher runs with fewer k-points, on the structure relaxed from parallel spins. With the two compared states relaxed and with the full k-points, this state lies 26 meV per Fe below parallel spins. The list leaves out further states, from −16.6 up."]}}